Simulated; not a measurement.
{"formula": "La2Pd4ZnGa3", "space_group": "P-4m2", "property": "Bader charges", "method": {"name": "r²SCAN, with Bader's analysis of the density", "program": "our DFT code", "known_error": "In our tests on over 100 crystals, our DFT code's and VASP's mean charges of an element differed by 0.01 e in the median, and by about 0.3 e at most, in perchlorates, where our DFT code's match a calculation with all the electrons."}, "notes": ["Sites are numbered by element in the order of the structure's list, and are given only where an element's atoms differ by 0.05 e or more.", "A Bader charge is not an oxidation state: in a salt it's usually smaller, and in an alloy it also counts how the atoms share the space.", "Our own script averages the atoms' charges, and gives any maximum of the density on a bond between two like atoms of a non-metal or metalloid to those atoms.", "Electrons between the atoms, as in an electride, count as an atom's unless the density has a maximum there."], "structure": {"cell": {"a": 4.417, "c": 10.021}, "sites": [["La", "2g", 0, 0.5, 0.2491], ["Pd", "1a", 0, 0, 0], ["Pd", "1b", 0.5, 0.5, 0], ["Pd", "2g", 0, 0.5, 0.6275], ["Zn", "1c", 0.5, 0.5, 0.5], ["Ga", "1d", 0, 0, 0.5], ["Ga", "2g", 0, 0.5, 0.877]], "relaxed_in": "r²SCAN", "starting_structure": "a calculated one from the Alexandria database"}, "values": {"mean_charges_e": {"La": 1.6, "Pd": -0.94, "Zn": 0.13, "Ga": 0.14}, "charges_of_unlike_sites_e": {"Pd1": -0.8, "Pd2": -0.82, "Pd3": -1.06, "Ga1": 0.08, "Ga2": 0.17}, "mean_basin_volumes_Å3": {"La": 22.2, "Pd": 21.9, "Zn": 15.2, "Ga": 16.1}}, "ground_state": {"method": "r²SCAN", "program": "our DFT code", "energy_above_hull_meV_per_atom": 0, "magnetic_order": "none"}, "run_times": {"this_property": ["Our DFT code, r²SCAN single point with Bader charges (10 atoms, 432 k-points): 30 s on 4 vCPUs (AMD EPYC)."]}}